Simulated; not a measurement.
{"formula": "Ba8RhPd3", "space_group": "C222", "property": "orbital make-up of the electronic states", "method": {"name": "r²SCAN, with Löwdin's projections of the states", "program": "our DFT code", "known_error": "In our tests on 61 crystals, our DFT code and VASP agreed within 0.05 eV on a centre and 1 point on a share nine times in ten, but another choice of orbitals often changes a share by 10 to 60% of itself, and typically moves a centre by 0.1 eV, or by 0.3 for an early metal's d and 0.7 for a metal's p."}, "notes": ["Our DFT code projects the states on free atoms' orbitals, made orthogonal by Löwdin's method, and our own script averages over energy, so counts and shares are approximate.", "A shell's centre is the mean energy of the middle 80% of its filled states, over all its element's atoms, and its marks are the means around their 10% and 90% points. Its count includes its share of the bonds, so a formally empty shell has one too.", "Energies are from the Fermi level, and states are counted down to −12 eV, or −17 for Ba 5p. A shell may have gaps between its marks, so its centre is a mean and needn't be a level. Weight in a distant band can pull a mark far out, and the centre too.", "Densities of states are of both spins, and are converged to about 5%, except beside narrow peaks and in dips. Those at the Fermi level are averaged over about 0.1 eV, so beside a steep edge they take in its tail.", "The rest of the states lies in shells that aren't named, such as most elements' outer s, or in no orbital, as between the atoms. Most metals' empty p shells aren't projected on, so their neighbours' counts and shares take in part of that weight.", "The empty d shell of Ba is projected on for the shares, and not for the counts.", "The d shell of Ba is wide enough to take in part of the neighbours' states, so its weight at the Fermi level can be too high.", "These states are calculated without spin–orbit coupling, which would split Ba 5p."], "structure": {"cell": {"a": 9.065, "b": 13.147, "c": 9.091}, "sites": [["Ba", "4g", 0, 0.2324, 0], ["Ba", "4h", 0, 0.2419, 0.5], ["Ba", "8l", 0.234, 0.01, 0.2418], ["Rh", "2a", 0, 0, 0], ["Pd", "2d", 0, 0, 0.5], ["Pd", "4k", 0.25, 0.25, 0.2528]], "relaxed_in": "r²SCAN", "starting_structure": "a calculated one from the Alexandria database"}, "values": {"filled_shells": {"Ba 5p": {"electrons_per_atom": 6.0, "centre_eV": -14.09, "lower_mark_eV": -14.3, "upper_mark_eV": -13.9}, "Rh 4d": {"electrons_per_atom": 9.1, "centre_eV": -1.66, "lower_mark_eV": -1.8, "upper_mark_eV": -1.5}, "Pd 4d": {"electrons_per_atom": 9.7, "centre_eV": -2.72, "lower_mark_eV": -2.9, "upper_mark_eV": -2.5}}, "states_at_the_fermi_level_per_eV_per_atom": 0.59, "mean_states_per_eV_per_atom_in_ranges_from_the_fermi_level": {"−1.5 to 0 eV": 0.6, "−0.3 to 0 eV": 0.79, "0 to 0.3 eV": 0.45, "0 to 1.5 eV": 0.98}, "shares_at_the_fermi_level_percent": {"Ba 5d": 67, "Rh 4d": 1, "Pd 4d": 1, "the rest": 30}, "states_at_the_fermi_level_per_eV_per_atom_of_its_element": {"Ba 5d": 0.6, "Rh 4d": 0.09, "Pd 4d": 0.029}}, "ground_state": {"method": "r²SCAN", "program": "our DFT code", "energy_above_hull_meV_per_atom": 10, "magnetic_order": "none"}, "notes_on_the_results": {"notes": ["Within 1.5 eV of the Fermi level the density of states, per eV and atom and averaged over about 0.1 eV, is highest (2.00) at the upper end of that range. Within 1.5 eV of the Fermi level it is lowest (0.11) at −0.95 eV."]}, "run_times": {"this_property": ["Our DFT code, r²SCAN single point with density of states, 2 runs (12 atoms, 100 k-points, 648-point k-mesh for the density of states): 1.8 min each on 16 vCPUs (AMD EPYC).", "Of these, the runs added for the analysis of the shells (methods run: r²SCAN) used 29 vCPU-minutes.", "Of these, the runs added for the analysis of the Fermi level (methods run: r²SCAN) used 28 vCPU-minutes.", "A calculation may also rest on runs that weren't added for it."]}}